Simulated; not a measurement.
{"formula": "Y2PaMoO8", "space_group": "Cmmm", "property": "band gap", "method": {"name": "HSE06, without phonons or spin–orbit coupling", "program": "dft", "known_error": "In our one test on a magnet of a 4d or 5d metal HSE06's gap was about 2 eV wider than the measured one, and in 44 magnetic insulators of 3d metals it missed by 0.7 eV on average."}, "notes": ["Whether the gap is direct is judged in the zone of the magnetic cell, which is twice as large as the crystal's primitive cell and folds its bands.", "Spin–orbit coupling, which is left out, may narrow this gap, as it does those of UO₃'s forms by 0.4 to 1.0 eV (Wei et al., 2025).", "Without it, HSE06's gaps for four of those are 0.3 to 1.3 eV wider than the measured ones.", "An atomic sphere holds only a third to three quarters of a 4d or 5d ion's spin.", "The remaining notes are on the crystal's structure and ground state.", "Few compounds of Pa have been made, so a missing competing phase is likelier than usual.", "r²SCAN can choose the wrong magnetic order, or give one to a crystal that really has none."], "structure": {"cell": {"a": 6.964, "b": 7.124, "c": 6.795}, "sites": [["Y", "4k", 0, 0, 0.2565], ["Pa", "2b", 0.5, 0, 0], ["Mo", "2c", 0.5, 0, 0.5], ["O", "4g", 0.1975, 0, 0], ["O", "4h", 0.2293, 0, 0.5], ["O", "8n", 0, 0.3167, 0.2668]], "relaxed_in": "r²SCAN", "starting_structure": "a calculated one from the Alexandria database"}, "values": {"band_gap_eV": 2.26, "gap_type": "indirect, but nearly direct", "least_direct_gap_eV": 2.27, "band_gap_with_spin_orbit_eV": null, "sizes_of_the_largest_moments_within_atomic_spheres_μB": {"Mo": 0.5}}, "ground_state": {"method": "r²SCAN", "program": "dft", "energy_above_hull_meV_per_atom": 147, "band_gap_eV": 0.91, "band_gap_with_spin_orbit_eV": 0.91, "magnetic_order": "antiferromagnetic"}, "notes_on_the_results": {"notes": ["HSE06 with spin–orbit coupling isn't set up here for magnets. The change that the coupling makes in r²SCAN would leave a gap of 2.26 eV, but what it does to this partly filled shell there needn't hold in HSE06."]}, "run_times": {"this_property": ["HSE06 single point with band energies (24 atoms, 30 k-points, bands at 9 k-points, spin-polarised): 12 min on 16 vCPUs (Intel Xeon)."]}}